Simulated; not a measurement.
{"formula": "Cd4Te3S", "space_group": "Pmn2_1", "property": "point defect", "of": {"defect": "Te on Cd's site", "site": ["Cd", "2a", 0, 0.8262, 0.4629]}, "method": {"name": "HSE06 supercell at one k-point, with the atoms held where r²SCAN+rVV10 left them after a search in PBEsol, and corrected for its size", "program": "VASP 6.6.1, with our DFT code for the band gap and the permittivities, and pydefect 0.10.1 for the correction"}, "notes": ["Charges from +4 to −2 were calculated, in a supercell of 48 atoms whose images lie 10.7 Å apart. There, at one mean-value k-point, away from Γ, VASP relaxed 32 defect structures with PBEsol, and then, with r²SCAN+rVV10, the best at each charge that the defect held. A relaxation stops, often at its first step in the second functional, once it is predicted to gain under 4 meV more in the first or 8 meV in the second, and that gain is counted. One that runs out of steps may have up to 50 meV left. The size correction (after Kumagai and Oba) uses a static permittivity of 9.9 to 10.5 by axis. Of three sites it is on the one that is lowest at a charge of +4, by 0.08 and 0.11 eV in PBEsol. Its other charges were started only there, and on another site its levels may differ.", "Only the nearest neighbours are listed, so longer bonds may be left out.", "The remaining notes are on the crystal's structure and ground state.", "The gap in r²SCAN+rVV10 is typically 20 to 30% too narrow, by our tests.", "With spin–orbit coupling a gap in r²SCAN+rVV10 is usually too narrow, so it needn't be nearer the real one than the gap without."], "caution": "Some of these results are doubtful; see the notes after them.", "structure": {"cell": {"a": 8.967, "b": 7.758, "c": 7.35}, "sites": [["Cd", "2a", 0, 0.1373, 0], ["Cd", "2a", 0, 0.8262, 0.4629], ["Cd", "4b", 0.2339, 0.6756, 0.0019], ["Te", "2a", 0, 0.1593, 0.6167], ["Te", "4b", 0.248, 0.3298, 0.1184], ["S", "2a", 0, 0.8284, 0.1166]], "relaxed_in": "r²SCAN+rVV10", "starting_structure": "a calculated one from the Alexandria database"}, "values": {"host_band_gap_eV": 1.64, "stable_charges": [2, 1, 0, -2], "further_charges_may_be_stable": true, "transition_levels": [{"charges": "+2/+1", "above_valence_band_eV": 0.21, "below_conduction_band_eV": 1.43}, {"charges": "+1/0", "above_valence_band_eV": 0.58, "below_conduction_band_eV": 1.06}, {"charges": "0/-2", "above_valence_band_eV": 1.54, "below_conduction_band_eV": 0.1}]}, "ground_state": {"method": "r²SCAN+rVV10", "program": "our DFT code", "energy_above_hull_meV_per_atom": 14, "magnetic_order": "none"}, "notes_on_the_results": {"notes": ["VASP then ran HSE06 on five of the defect's structures and on the perfect cell, with the atoms held. Those are the states that were stable in r²SCAN or might become so, and the hybrid hasn't tested any other charge. The valence-band top is the perfect cell's highest level, moved by r²SCAN's step from its k-point to the true top, and the gap of 1.6 eV is HSE06's by our DFT code. These values leave out spin–orbit coupling, which narrows the ground state's gap by 0.19 eV.", "As the Fermi level rises through the gap, the defect's charge goes from +2 to +1, then 0, then −2. (+2/+1) lies 0.21 eV above the valence-band top and 1.43 eV below the conduction-band bottom. (+1/0) lies 0.58 eV above the valence-band top and 1.06 eV below the conduction-band bottom. (0/−2) lies 1.54 eV above the valence-band top and 0.10 eV below the conduction-band bottom. It takes more than one electron at once, but there the charge −1 lies 0.04 eV higher, so near that a negative U isn't shown.", "Counting from the valence-band top, the study from r²SCAN+rVV10's energies, in the same gap, has (+2/+1) at 0.14 eV; (+1/0) at 0.60 eV; (0/−1) at 1.44 eV; (−1/−2) at 1.47 eV.", "At a charge of +2, it has 1 S at 2.72 Å and 3 Te at 2.90 to 2.93 Å, where Cd had 1 S at 2.54 Å and 3 Te at 2.81 Å. At a charge of +1, with one unpaired electron and 86% of the atoms' spin on two Te, it has 1 S at 2.69 Å and 3 Te at 2.89 to 3.35 Å, where Cd had 1 S at 2.54 Å and 3 Te at 2.81 Å, and lies 0.6 Å off the site. At a charge of 0, it has 1 S at 2.69 Å and 2 Te at 2.89 Å, where Cd had 1 S at 2.54 Å and 3 Te at 2.81 Å (of which 1 Te is now 3.65 Å away), and lies 1.0 Å off the site. At a charge of −2, it has 1 S at 2.51 Å, 1 Cd at 2.76 Å and 1 Te at 3.15 Å, where Cd had 1 S at 2.54 Å and 3 Te at 2.81 Å (of which 2 Te are now 3.70 to 3.74 Å away), and lies 1.6 Å off the site, and one S atom has moved 1.2 Å away from the defect's site.", "That near the valence-band top, and at so high a charge, (+2/+1) may not lie in the gap at all, given the error of the correction for the cell's size. That near the conduction-band bottom, and at so high a charge, (0/−2) may not lie in the gap at all, given the error of the correction for the cell's size.", "The remaining notes are on the crystal's structure and ground state.", "The ground state's band edges weren't searched for again with spin–orbit coupling, so its gap with that may be too wide."], "on_the_method": {"known_error": "This sort of defect wasn't checked systematically, but donors' levels deeper than 0.1 eV were 0.3 eV from measured ones on average, and anion vacancies' 0.5 eV."}}, "run_times": {"this_property": ["Our DFT code, r²SCAN single point, 2 runs (16 atoms): 22 s (3×3×3 k-mesh) and 55 s (96 k-points) on 4 vCPUs (AMD EPYC).", "Our DFT code, r²SCAN single point with band energies (16 atoms, 3×3×3 k-mesh, bands at 57 k-points): 32 s on 16 vCPUs (AMD EPYC).", "Our DFT code, r²SCAN single point with band energies (16 atoms, 3×3×3 k-mesh, bands at 4 k-points): 27 s on 4 vCPUs (AMD EPYC).", "Our DFT code, HSE06 single point (16 atoms, 36 k-points): 2.6 min on 32 vCPUs (AMD EPYC).", "Our DFT code, r²SCAN single point with band energies (16 atoms, 54 k-points, bands at 4 k-points): 31 s on 4 vCPUs (AMD EPYC).", "Our DFT code, r²SCAN DFPT Γ-point phonons, permittivity and Born charges with their ground state (16 atoms, 54 k-points, 250-point k-mesh for the density and further k-points of its own for the field's response): 7.2 min on 16 vCPUs (AMD EPYC).", "pydefect, finite-size charge corrections, 33 runs: 2 to 3 s each on 4 vCPUs, summing to 70 s.", "Its runs, timed or not, include those on the perfect crystal, and the semilocal search for the defect's structures."]}}